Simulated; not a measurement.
{"formula": "Pb3Zn3V2TeO14", "space_group": "P321", "property": "elastic stiffness", "method": {"name": "r²SCAN, from the stresses under strains of about 1% with the atoms relaxed, at 0 K", "program": "dft", "known_error": "In our tests of r²SCAN on semiconductors and insulators without moments, the bulk modulus was typically 6% from the measured one (167 crystals), and the shear modulus 4%, mostly too high (57)."}, "notes": ["The constants are the independent ones, in Voigt's notation, with x along a and y in the plane of a and b.", "The first three moduli are a polycrystal's, as Hill's means of Reuss's and Voigt's bounds, and they give the sound speeds and the Debye temperature. The hydrostatic bulk modulus is a single crystal's, in the limit of zero pressure. The minimum conductivity is Cahill's estimate of what vibrations alone would carry in the same solid fully disordered, at high temperature, and isn't the crystal's.", "An elastically stable crystal can still have unstable vibrations.", "The values leave out spin–orbit coupling.", "The remaining notes are on the crystal's structure and ground state.", "In our tests on thirteen oxides of pentavalent V, the gap in r²SCAN was from 13% narrower than the measured one to 30% wider, and more often wider.", "With spin–orbit coupling a gap in r²SCAN is usually too narrow, so it needn't be nearer the real one than the gap without."], "structure": {"cell": {"a": 8.637, "c": 5.189}, "sites": [["Pb", "3e", 0.393, 0, 0], ["Zn", "3f", 0.7572, 0, 0.5], ["V", "2d", "1/3", "2/3", 0.5492], ["Te", "1a", 0, 0, 0], ["O", "2d", "1/3", "2/3", 0.2263], ["O", "6g", 0.0873, 0.2101, 0.2131], ["O", "6g", 0.1917, 0.7355, 0.6714]], "relaxed_in": "r²SCAN", "starting_structure": "a measured one from the Crystallography Open Database"}, "values": {"bulk_modulus_GPa": 64.5, "shear_modulus_GPa": 23.6, "young_modulus_GPa": 63.2, "poisson_ratio": 0.34, "elastically_stable": true, "elastic_constants_GPa": {"C11": 93.0, "C12": 38.5, "C13": 50.9, "C33": 125, "C44": 18.9, "C14": 3.2}, "density_g_per_cm3": 6.3, "hydrostatic_bulk_modulus_GPa": 63.3, "bulk_modulus_bounds_GPa": [63.3, 65.7], "shear_modulus_bounds_GPa": [22.9, 24.4], "universal_anisotropy_index": 0.35, "bulk_over_shear_modulus": 2.73, "young_moduli_along_x_y_z_GPa": [67.0, 67.0, 85.2], "linear_compressibilities_along_x_y_z_per_TPa": [6.58, 6.58, 2.65], "longitudinal_sound_speed_km_per_s": 3.9, "transverse_sound_speed_km_per_s": 1.94, "mean_sound_speed_km_per_s": 2.17, "debye_temperature_K": 265, "minimum_lattice_thermal_conductivity_W_per_m_K": 0.73}, "measured": ["Measured: density 6.343 g/cm³ (trigonal, X-ray density, X-ray diffraction).", "Measured: density 6.374 g/cm³ (trigonal, polycrystal, X-ray density)."], "ground_state": {"method": "r²SCAN", "program": "dft", "energy_above_hull_meV_per_atom": 0, "magnetic_order": "none"}, "run_times": {"this_property": ["r²SCAN relaxation in a fixed cell for the elastic constants, 4 runs (23 atoms, 72 k-points): from 35 s to 70 s (both of those: 8 steps) on 16 vCPUs, summing to 3.3 min.", "r²SCAN relaxation in a fixed cell for the elastic constants (23 atoms, 72 k-points, 4 steps): 36 s on 4 vCPUs (Intel Xeon 6975P-C).", "Together these used 55 vCPU-minutes."]}}